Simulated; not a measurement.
{"formula": "CsNiPdF5", "space_group": "Imma", "property": "relaxed structure and formation energy", "method": {"name": "r²SCAN+U (U = 2.4 eV on Ni)", "program": "dft", "known_error": "On oxides and halides with a U in our tests, it missed measured formation enthalpies by 0.03 eV per atom and volumes by 1% on average. Its competing phases and elements may have used any of our builds. Put on one zero, their energies agreed within 0.13 meV per atom in nine of ten, but about one magnetic run in fifty ended in another state."}, "notes": ["A learned potential took the relaxation's first steps, and DFT finished it. No distortion of lower symmetry was looked for, except any that an order of spins or orbitals brings, so the crystal may be unstable against one.", "The hull is built from a list of measured and predicted phases of these elements, in the same method. Most of those were relaxed by a learned potential and then loosely by DFT, which in a few left the potential's cell as it was.", "The energies of the metals with a U, and of O₂, F₂ and Cl₂, each have a shift that is fitted to measured formation enthalpies.", "In our tests on fluorides of Cr and Co, the method favoured the metal's higher valence by about 0.2 eV per metal atom, which bears on the energy above the hull.", "A label such as F1 counts that element's sites, in the structure's order.", "The formation energy is relative to bcc Cs, Ni's fitted energy, fcc Pd (ferromagnetic in r²SCAN, unlike the real metal; the moments lower that metal by about 10 meV per Pd atom) and F₂'s fitted energy.", "Our list of phases has no other structure of this formula, so none was compared.", "In our tests on five chlorides and bromides, the gap in r²SCAN with a U was up to 1.5 eV too narrow. We have tested no fluoride, whose gap may be several eV too narrow.", "r²SCAN+U can choose the wrong magnetic order, or give one to a crystal that really has none."], "structure": {"cell": {"a": 6.464, "b": 7.544, "c": 10.553}, "sites": [["Cs", "4e", 0, 0.25, 0.6179], ["Ni", "4a", 0, 0, 0], ["Pd", "4c", 0.25, 0.25, 0.25], ["F", "4e", 0, 0.25, 0.9308], ["F", "16j", 0.2291, 0.0638, 0.1196]], "relaxed_in": "r²SCAN+U (U = 2.4 eV on Ni)", "before_relaxation": {"source": "a calculated one from the Materials Project", "space_group": "Imma", "cell": {"a": 6.654, "b": 7.589, "c": 10.727}, "sites": [["Cs", "4e", 0, 0.25, 0.6191], ["Ni", "4a", 0, 0, 0], ["Pd", "4c", 0.25, 0.25, 0.25], ["F", "4e", 0, 0.25, 0.9299], ["F", "16j", 0.2265, 0.0621, 0.12]]}}, "values": {"formation_energy_eV_per_atom": -2.213, "energy_above_hull_meV_per_atom": 0, "band_gap_eV": 1.13, "gap_is_direct": false, "least_direct_gap_eV": 1.2, "density_g_per_cm3": 5.07, "volume_Å3_per_atom": 16.08, "magnetic_order": "antiferromagnetic", "kind_of_order_is_decided_in_this_method": true, "net_moment_μB_per_formula_unit": 0.0, "dimensions_of_bonding": 3, "is_polar": false, "nearest_neighbours_Å": {"Pd–F": 1.97, "Ni–F": 2.0, "Cs–F": 2.94}, "neighbours": {"Cs": "11 F at 2.94 to 3.36 Å [4 more F at 3.93 Å]", "Ni": "6 F (4 at 2.00 and 2 at 2.02 Å) [NiF₆ octahedron, angles 85 to 95°]", "Pd": "4 F at 1.97 Å [PdF₄ square]", "F1": "2 Ni at 2.02 Å (138° apart) and 3 Cs (2 at 3.27 and 1 at 3.30 Å)", "F2": "1 Pd at 1.97 Å, 1 Ni at 2.00 Å (Pd–F–Ni 131°) and 2 Cs at 2.94 and 3.36 Å"}, "shortest_distances_of_other_pairs_Å": {"Pd–Pd": 3.23, "Ni–Pd": 3.62, "Ni–Ni": 3.77, "Cs–Ni": 3.94}, "lowest_mixture_of_other_formulas": [{"formula": "CsPdF3", "space_group": "Pm-3m", "share_of_atoms": 0.625, "formation_energy_eV_per_atom": -2.154, "structure_is_from": "the Materials Project"}, {"formula": "NiF2", "space_group": "P4_2/mnm", "share_of_atoms": 0.375, "formation_energy_eV_per_atom": -2.309, "structure_is_from": "the Materials Project"}], "energy_above_that_mixture_meV_per_atom": -1}, "notes_on_the_results": {"notes": ["Through its 6 F, Ni shares corners with 2 Ni (Ni–F–Ni 138°) and 4 Pd. Through its 4 F, Pd shares corners with 4 Ni. That count leaves out Cs.", "The relaxed crystal is itself among the listed phases, one from the Materials Project, and the Materials Project or the COD lists a sample in its space group.", "Occupations of the d shells' natural orbitals, out of 1 for each spin, with U = 2.4 eV on Ni: Ni, majority 1.00 × 3, 0.99 × 2 and minority 1.00 × 2, 0.99, 0.11, 0.10.", "The band gap is indirect, from Γ to the zone-boundary point k = (0, 0, 1). The least direct gap lies at Γ. Here k is in the reciprocal axes of the conventional cell."]}, "run_times": {"relaxation_and_ground_state": ["r²SCAN+U single point, 6 runs (16 atoms): from 11 s (45 k-points, light settings) to 18 s (45 k-points, spin-polarised) on 4 vCPUs (AMD EPYC), summing to 88 s.", "r²SCAN+U single point, 7 runs (spin-polarised): from 10 s (32 atoms, 24 k-points, light settings) to 28 s (32 atoms, 32 k-points, light settings) on 16 vCPUs (AMD EPYC), summing to 1.8 min.", "r²SCAN+U relaxation (16 atoms, 45 k-points, spin-polarised, 6 steps): 12 s on 16 vCPUs (AMD EPYC).", "r²SCAN+U single point with band energies, 2 runs (16 atoms, 144 k-points, spin-polarised): 19 s (bands at 30 k-points) and 27 s (bands at 90 k-points) on 16 vCPUs (AMD EPYC).", "Together these used 50 vCPU-minutes."]}}